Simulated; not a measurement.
{"step": "Rh(acac)3* → Rh(CH3C(O)CHC(CH2)O)(acac)2* + H*", "covered_by": "Si*, 8 in the cell, or 4.5 a nm²", "abbreviations": {"acac": "acetylacetonate, C5H7O2"}, "face": "Rh(211)", "about": "Part of a network of reactions for the thermal atomic layer deposition of Rh on itself. The slab was cut from the crystal at rev-vdW-DF2's lattice (a = 3.811 Å), and is 8.4 Å thick, with its lowest 50% of atoms held. It has (111) terraces three atoms wide, between (100) steps. In rev-vdW-DF2's tests of this slab with Cl, CO and an adatom, a finer k-mesh than the energies' moved an energy of adsorption by up to 0.02 eV (1.3%), a wider cell (where the site was the same) by 0.006 eV (0.4%), and more held layers by 0.03 eV (1.7%), where the percentages are of those energies' mean size. The clean slab has no moment in rev-vdW-DF2, but r²SCAN+rVV10 has a magnetic state that is 2 meV an atom lower, which isn't used.", "method": "Plane-wave PAW DFT in our DFT code. rev-vdW-DF2 made the structures and vibrations, from starts that learned potentials proposed, and r²SCAN+rVV10, optB88-vdW and RPBE are single points on those structures. optB88-vdW is close kin to rev-vdW-DF2, so their agreement shows little. RPBE has no dispersion, so it binds large fragments too weakly, to the slab and to each other. A star marks what is adsorbed. Energies are electronic, with no zero-point energy unless they say so. PET-MAD ran with D3 dispersion. The slab is Rh120, with its lowest 60 atoms held, in a cell of 1.78 nm² by 30 Å, with a dipole correction. Its k-mesh is 2×2 shifted for structures and 2×2 shifted for energies, which are extrapolated from a Gaussian smearing of 0.2 eV. Each energy had a search for lower electronic states. rev-vdW-DF2's also tested for a magnet, and the other methods have spin only where it found one. In a bond or a structure the slab's atoms are marked (s) and the layer's (l), and z is from the slab's highest atom under the layer alone. Atoms count as bonded within 1.22 times the sum of their covalent radii plus 0.1 Å, and hollows of different stacking aren't told apart. Wavenumbers are with the slab held still, so by the reduced mass the stretch of a bond to one of its atoms is too low, by up to about half where that atom is much the lighter. The layer is held still too, so the stretch of a heavy atom's bond to one of its light atoms can be several times too low. The layer serves as the surface. Its atoms stay near their places in the lowest arrangement found in which all touch the slab, and none of the slab's moves by over about 1.8 Å. Each energy is taken against that layer alone. Whatever the equation names is added to the whole layer. Whether such a layer would form, or last at a process's temperature, isn't tested here. Each reactant and product is at its lowest found, in a cell of its own with the whole layer. But Rh(acac)3* was sought by landing the free molecule, so a lower form may lie behind a barrier. A path may pass through such a form, and the values still count from the given one.", "the_layer_alone_in_rev-vdW-DF2": {"copies_by_their_bonds": {"Si to 5 Rh": 8}, "contacts_of_bonding_length_between_copies": {"Si–Si": 6}}, "search": "The learned potential PET-MAD began 18 scans and 40 guesses with the bonds half made, and refined the lowest. DFT tried 1 of its lowest paths, and a lower one may exist. Moves between sites are taken to be faster than the step.", "known_errors": ["Against 15 barriers of small molecules on Ru, Rh, Ir and NiAl, derived from measurements (three are those of functionals that match molecular beams, one of them RPBE), the mean absolute error was 0.41 eV (46% of the mean size) in rev-vdW-DF2, 0.50 (55%) in r²SCAN+rVV10, 0.35 (39%) in optB88-vdW and 0.16 (18%) in RPBE. On average rev-vdW-DF2 put the 7 from the gas 0.56 eV (77%) too low, the 5 splittings on the surface 0.29 eV (31%) too low and the 3 recombinations 0.28 eV (22%) too high. In rev-vdW-DF2, 29 differences between them of over 0.2 eV (0.87 on average) were 58% off, and 86% had the right sign. So rev-vdW-DF2 missed our pass mark (0.2 eV and 25%, with differences under 50% off and 85% right in sign). RPBE met it. Trends between faces are barely tested. No measured case had a halogen, a precursor or a large ligand, or was on Mo or a silicide.", "In all 26 whole reactions that were checked against tabulated enthalpies (of metal halides, carbonyls and RuO₄), all four methods put the way from the gaseous precursor to the film too far uphill, by a mean 1.6 to 1.9 eV a molecule (47% to 57% of the mean size). Their spread doesn't show this error, and how it's shared among the steps is unknown.", "That check is of clean faces. Among spectators only two values were checked, water's binding among O on Ru and CO's barrier to burning among O on Rh (with 0.44 of a layer, against the measured 0.5), and the mean absolute error was 0.18 eV (20% of the mean size) in rev-vdW-DF2, 0.33 (37%) in r²SCAN+rVV10, 0.18 (21%) in optB88-vdW and 0.27 (30%) in RPBE. These are too few for a pass.", "A lower arrangement may exist. A fragment that is no step's reactant has seldom had such a start.", "Of 161 random states and tops on covered faces, a search twice as long from another seed found one lower by over 0.1 eV for 29 (18%), by 1.12 eV at most, and only a higher one for 25. It found one for 1 of the 2 that had none.", "In 14 random cases with no spin in the narrower cells, VASP's r²SCAN+rVV10 gave the saddles' heights over their two ends within 0.008 eV of this program's on average (1.0% of their mean size), and 0.04 eV at worst."], "outcome": "The top is a saddle that was converged on DFT's forces, with a negative curvature along its mode. DFT relaxations from its two sides gave the structures before and after it. Those could stop at 0.05 eV/Å, so either may be a shelf and no true minimum.", "top_above_the_reactants_eV": {"covered": {"rev-vdW-DF2": 0.55, "r²SCAN+rVV10": 0.59, "optB88-vdW": 0.66, "RPBE": 0.64, "range": "0.11 eV, 18% of their mean size (0.11 eV without RPBE)"}, "clean": {"rev-vdW-DF2": 0.41, "r²SCAN+rVV10": 0.23, "optB88-vdW": 0.62, "RPBE": 1.32}}, "top_above_the_free_molecule_eV": {"covered": {"rev-vdW-DF2": -2.28, "r²SCAN+rVV10": -3.15, "optB88-vdW": -2.19, "RPBE": 1.57, "range": "4.72 eV, 205% of their mean size (0.96 eV without RPBE)", "signs": "differ, but only by RPBE's"}, "clean": {"rev-vdW-DF2": -2.41, "r²SCAN+rVV10": -3.26, "optB88-vdW": -2.36, "RPBE": 1.34}}, "rise_of_the_top_from_the_clean_face_eV": {"rev-vdW-DF2": 0.13, "r²SCAN+rVV10": 0.11, "optB88-vdW": 0.17, "RPBE": 0.23, "range": "0.12 eV, 75% of their mean size (0.06 eV without RPBE)", "signs": "agree"}, "rates": {"about": "By transition-state theory, at kT/h over the highest in free energy of the top and the two sides, with no tunnelling, diffusion or count of equivalent paths. Where two fragments meet, a constant is per site, and is to be multiplied by both coverages. The adsorbate's atoms vibrate harmonically on a rigid slab, with imaginary modes and those under 50 cm⁻¹ raised to that, which understates the entropy of what is loosely bound. They leave out the layer's own vibrations and the entropy of its arrangements. The products apart have no energy here, so no rise to them is counted.", "°C": [200, 300, 400], "forward": {"rev-vdW-DF2_zero_point_change_to_the_top_eV": -0.16, "rev-vdW-DF2_prefactor_over_the_top_at_300_°C_per_s": "4.8e+12", "log10_rate_constant_per_s": {"rev-vdW-DF2": [8.5, 9.3, 9.8], "r²SCAN+rVV10": [8.1, 8.9, 9.5], "optB88-vdW": [7.4, 8.3, 9.0], "RPBE": [7.6, 8.5, 9.2], "range": [1.1, 1.0, 0.8], "range_without_RPBE": [1.1, 1.0, 0.8]}}, "from_the_gas": {"about": "Of an ideal gas that is trapped at every collision, and then either leaves or takes this step, on 15 sites a nm².", "collisions_per_site_and_s_at_10_Pa": [4000.0, 3700.0, 3400.0], "log10_chance_per_collision": {"rev-vdW-DF2": [0.0, 0.0, 0.0], "r²SCAN+rVV10": [0.0, 0.0, 0.0], "optB88-vdW": [0.0, 0.0, 0.0], "RPBE": [-24.4, -21.9, -20.0], "range": [24.4, 21.9, 20.0], "range_without_RPBE": [0.0, 0.0, 0.0]}}}, "in_rev-vdW-DF2": {"apart": {"Rh(acac)3*": "C to 1 Rh (×5); O to 1 Si (×2); O to 1 Rh"}, "along_the_path": {"before": {"eV_against_the_top_on_the_structures_mesh": -0.55, "parting_C2–H3_Å": 1.1, "bonded": "C to 1 Rh (×5); O to 1 Si (×2); O to 1 Rh"}, "top": {"eV_against_the_top_on_the_structures_mesh": 0.0, "parting_C2–H3_Å": 1.52, "bonded": "C to 1 Rh (×5); H to 1 Rh; O to 1 Si (×2); C to 2 Rh; O to 1 Rh"}, "after": {"eV_against_the_top_on_the_structures_mesh": -0.53, "parting_C2–H3_Å": 2.38, "bonded": "C to 1 Rh (×5); H to 3 Rh; O to 1 Si (×2); C to 2 Rh; O to 1 Rh"}}, "at_the_top": {"bonds_to_the_slab_Å": {"C2–Rh(s)": [2.3], "H3–Rh(s)": [1.69], "C6–Rh(s)": [2.08], "O7–Si(l)": [1.73], "C8–Rh(s)": [2.31, 2.46], "C10–Rh(s)": [2.12], "O15–Si(l)": [1.76], "C34–Rh(s)": [2.27], "O35–Rh(s)": [2.25], "C36–Rh(s)": [2.23]}, "own_bonds_Å": {"C2–C6": 1.49, "Rh1–O7": 2.06, "C6–O7": 1.46, "C6–C8": 1.47, "C8–C10": 1.45, "C10–C11": 1.51, "Rh1–O15": 2.15, "C10–O15": 1.46, "C16–C20": 1.51, "Rh1–O21": 2.0, "C20–O21": 1.28, "C20–C22": 1.41, "C22–C24": 1.4, "C24–C25": 1.51, "Rh1–O29": 2.0, "C24–O29": 1.28, "C30–C34": 1.51, "Rh1–O35": 2.08, "C34–O35": 1.36, "C34–C36": 1.45, "C36–C38": 1.43, "C38–C39": 1.5, "Rh1–O43": 2.0, "C38–O43": 1.28}, "bader_charge_e": -1.46, "bader_charges_e": {"Rh1": 1.34, "C2": -0.1, "C6": 0.34, "O7": -1.23, "C8": -0.11, "C10": 0.34, "C11": 0.04, "O15": -1.22, "C16": 0.02, "C20": 0.75, "O21": -1.03, "C22": -0.05, "C24": 0.73, "C25": 0.02, "O29": -1.05, "C30": 0.01, "C34": 0.52, "O35": -1.0, "C36": -0.11, "C38": 0.75, "C39": 0.02, "O43": -1.03}, "work_function_eV": {"the_layer_alone": 5.2, "with_it": 3.69}, "wavenumbers_cm-1": "937i 25 39 53 61 70 72 89 92 95 110 113 129 166 172 175 191 204 207 215 223 234 235 241 250 255 262 266 302 316 323 329 335 371 387 402 416 427 430 435 457 457 475 488 542 554 575 586 613 634 642 652 668 676 685 692 754 770 772 775 846 852 904 926 938 941 984 991 993 999 1003 1011 1012 1013 1016 1017 1019 1059 1109 1124 1171 1192 1193 1208 1253 1256 1336 1344 1345 1347 1348 1360 1376 1392 1398 1400 1402 1408 1415 1419 1420 1422 1426 1435 1448 1453 1508 1535 1618 2782 2904 2908 2941 2956 2958 2964 2964 2971 3000 3007 3012 3014 3018 3022 3024 3046 3056 3056 3113", "structure_Å": "Rh1 0.00 0.00 3.13; C2 2.83 2.47 1.86; H3 2.88 3.66 0.92; H4 3.66 2.30 2.56; H5 2.07 3.10 2.35; C6 2.20 1.23 1.32; O7 0.76 1.15 1.61; C8 2.95 -0.03 1.48; H9 3.97 0.12 1.90; C10 2.44 -1.36 1.74; C11 3.22 -2.28 2.64; H12 2.97 -2.07 3.69; H13 4.31 -2.14 2.49; H14 2.98 -3.33 2.43; O15 1.02 -1.52 1.99; C16 -0.81 -2.38 6.56; H17 -0.83 -3.38 6.09; H18 -1.86 -2.07 6.68; H19 -0.32 -2.45 7.53; C20 -0.10 -1.43 5.63; O21 -0.74 -1.18 4.56; C22 1.16 -0.92 6.00; H23 1.54 -1.22 6.97; C24 1.98 -0.07 5.24; C25 3.31 0.39 5.79; H26 3.33 1.48 5.81; H27 3.49 -0.01 6.79; H28 4.11 0.06 5.11; O29 1.73 0.38 4.06; C30 -4.18 -0.03 2.35; H31 -4.95 0.69 2.08; H32 -4.33 -0.96 1.77; H33 -4.26 -0.28 3.42; C34 -2.79 0.53 2.12; O35 -1.83 -0.42 2.25; C36 -2.57 1.92 2.43; H37 -3.46 2.55 2.42; C38 -1.57 2.42 3.32; C39 -1.57 3.87 3.71; H40 -2.45 4.40 3.31; H41 -0.67 4.35 3.31; H42 -1.54 3.96 4.80; O43 -0.67 1.72 3.91; Rh(s) 4.27 3.04 0.16; Rh(s) 2.36 1.31 -0.76; Si(l) -0.20 0.97 0.18; Rh(s) 2.78 -1.43 -0.35; Rh(s) 4.85 0.34 -0.05; Si(l) 0.41 -1.90 0.38; Rh(s) -2.39 1.70 0.22; Rh(s) -1.71 -0.95 0.06"}}, "notes": ["Rh(acac)3* is taken as it lands from the gas, with no full bond from its Rh to the slab. A form with one may be much lower, and may be the one in which it lands on another face.", "In RPBE the reactant lies above the free molecule at this structure, so barriers and rates from that state mean little there."], "run_times": ["a search for a fragment's layers with the learned potential PET-MAD (162 atoms): 6,352 s on 16 vCPUs (Intel Xeon).", "anneals by molecular dynamics, and relaxations with a learned potential, and not DFT (128 atoms): 90 s on one shared H100.", "relaxations with a learned potential, and not DFT (128 atoms): 1 s on one shared H100.", "rev-vdW-DF2 relaxation of a slab in our DFT code, 4 runs (128 atoms): 144 to 336 s each on 16 vCPUs (AMD EPYC, Intel Xeon).", "rev-vdW-DF2 single point on a slab in our DFT code, with a search for lower electronic states, 4 runs (128 to 171 atoms): 99 to 2,343 s each on 16 vCPUs (AMD EPYC, Intel Xeon).", "a search for a fragment's poses with the learned potential PET-MAD (171 atoms): 4,000 s on 16 vCPUs (AMD EPYC).", "a search for a step's saddles with the learned potential PET-MAD (171 atoms): 2,413 s on 16 vCPUs (Intel Xeon).", "rev-vdW-DF2 search for a saddle and its ends in our DFT code, with the learned potential PET-MAD choosing the steps (171 atoms): 4,697 s on 16 vCPUs (Intel Xeon).", "r²SCAN+rVV10 single point on a slab in our DFT code, with a search for lower electronic states, 2 runs (128 to 171 atoms): 310 to 1,232 s each on 16 vCPUs (AMD EPYC, Intel Xeon).", "optB88-vdW single point on a slab in our DFT code, with a search for lower electronic states, 2 runs (128 to 171 atoms): 175 to 196 s each on 16 vCPUs (Intel Xeon).", "RPBE single point on a slab in our DFT code, with a search for lower electronic states, 2 runs (128 to 171 atoms): 130 to 133 s each on 16 vCPUs (Intel Xeon).", "rev-vdW-DF2 force constants of an adsorbate by finite differences in our DFT code, 8 runs (171 atoms): 1,953 to 5,751 s each on 16 vCPUs (AMD EPYC, Intel Xeon)."]}